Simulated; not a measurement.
{"material": "amorphous Ti₀.₈Hf₀.₂O₂ on monolayer WSe₂", "family": "amorphous insulators on monolayer channels", "design": {"channel": "WSe2", "host": "Ti", "guest": "Hf", "share": 0.2, "nitrogen": 0}, "what": "one cell of amorphous Ti₀.₈Hf₀.₂O₂", "formula": "Hf7Ti28O70", "method": "Quenched from the melt with the learned potential PET-MAD, which also gave the vibrations, and relaxed with its cell in r²SCAN (our DFT code). The gap with vibrations is from one snapshot, so its difference from the gap at rest is noisy. A gap is at Γ. It passes over one filled level for every 20 anions, and up to as many empty ones that are spread over fewer than ten atoms. Our DFT code is version 0.2.0, and VASP is version 6.6.1, in our patched build r10. PET-MAD gives forces in two ways, as the gradient of its energy and by a quicker direct prediction, which needn't agree with it. This cell was quenched with the gradient, and the glasses in the method's own check against measurements with the direct forces. The optical permittivity is from r²SCAN in VASP.", "check_against_measurements": {"summary": "This method failed its check, against 20 barriers for holes by photoemission on MoS₂ and WS₂ of one or more layers. A change of insulator was 1.31 eV off (root mean square), where 0.5 was allowed and predicting no change gives 1.28. The values were 1.0 eV off, and the worst, one each of TiO₂ and ZnO, 2.5 eV. Three changes of channel on silica were 0.95 eV off, against 0.57. Six conduction edges by internal photoemission were from 0.4 eV too low to 1.4 eV too high. These figures are from before hydrogen was tethered to the anions in the melt. The channel's gap, which the barrier for electrons subtracts, is unchecked, as are the density, the permittivity and the bonds.", "properties": {}}, "caveats": ["By our own rule, a cell is partly crystallised if its cations' strongest Bragg peak is over half a perfect crystal's. Glassy ones have 0.15 to 0.4 of it, and some lie between.", "The hybrid's gaps of these glasses can miss those of real films by about 2 eV either way. Silica's is 9.9 eV against a measured 8.9 (Afanas'ev and Stesmans, 2000)."], "quench_ps": 13.8, "partly_crystallised": false, "density_g_cm3": 4.189, "optical_permittivity_zz": 4.34, "gap_ev": {"r2scan": 3.364, "hse06": 4.579, "dielectric_dependent_pbe0": 5.157, "dielectric_dependent_pbe0_with_vibrations": 4.671}, "cations": {"Hf": {"anions_around": 6.286, "median_bond_angstrom": 2.105}, "Ti": {"anions_around": 5.0, "median_bond_angstrom": 1.904}}, "largest_force_left_ev_angstrom": 0.025, "structure_from_learned_potential": {"lattice_angstrom": [[11.439, 0.0, 0.0], [0.0, 11.439, 0.0], [0.0, 0.0, 11.439]], "sites_fractional": [["O", 0.2692, 0.8593, 0.1967], ["O", 0.2926, 0.4438, 0.561], ["O", 0.3419, 0.5489, 0.8753], ["O", 0.5169, 0.9608, 0.9923], ["O", 0.9896, 0.244, 0.2403], ["O", 0.4713, 0.0432, 0.7945], ["Ti", 0.1763, 0.9971, 0.8003], ["Ti", 0.129, 0.5636, 0.2294], ["Ti", 0.6256, 0.0809, 0.7574], ["Ti", 0.3433, 0.1281, 0.3423], ["Ti", 0.7884, 0.3192, 0.5233], ["Hf", 0.1703, 0.5413, 0.9289], ["Ti", 0.6668, 0.8588, 0.2743], ["O", 0.2201, 0.6114, 0.0897], ["O", 0.999, 0.65, 0.2376], ["O", 0.2286, 0.6738, 0.3065], ["Ti", 0.2142, 0.0032, 0.1082], ["O", 0.4973, 0.8559, 0.5639], ["O", 0.7255, 0.3644, 0.9629], ["Ti", 0.9125, 0.845, 0.5046], ["O", 0.6095, 0.4853, 0.2361], ["O", 0.7405, 0.129, 0.8556], ["Ti", 0.6723, 0.4699, 0.0885], ["Hf", 0.1052, 0.3223, 0.3612], ["O", 0.338, 0.6441, 0.6495], ["O", 0.8702, 0.0636, 0.0436], ["O", 0.5013, 0.1754, 0.2798], ["O", 0.5104, 0.5011, 0.7282], ["O", 0.074, 0.2066, 0.4908], ["O", 0.9354, 0.2855, 0.9872], ["Ti", 0.6397, 0.9154, 0.5573], ["Ti", 0.7805, 0.7993, 0.7543], ["O", 0.6771, 0.7834, 0.1185], ["Ti", 0.028, 0.6371, 0.714], ["O", 0.7571, 0.8042, 0.562], ["O", 0.84, 0.8424, 0.3275], ["O", 0.6117, 0.7385, 0.3558], ["O", 0.5612, 0.2437, 0.7619], ["Ti", 0.329, 0.7253, 0.1293], ["O", 0.4236, 0.1164, 0.4768], ["O", 0.4767, 0.784, 0.7829], ["O", 0.0535, 0.9681, 0.8966], ["O", 0.9194, 0.9867, 0.5392], ["Ti", 0.7653, 0.7383, 0.0046], ["O", 0.2891, 0.8907, 0.7506], ["O", 0.1052, 0.0198, 0.6657], ["O", 0.1344, 0.3972, 0.189], ["Hf", 0.4962, 0.626, 0.8675], ["O", 0.853, 0.2042, 0.5958], ["O", 0.7477, 0.4093, 0.6593], ["Hf", 0.5881, 0.1495, 0.431], ["O", 0.0475, 0.238, 0.7319], ["O", 0.9013, 0.3802, 0.4155], ["Ti", 0.8478, 0.3063, 0.2805], ["O", 0.5641, 0.5468, 0.0029], ["O", 0.2607, 0.2583, 0.3443], ["O", 0.342, 0.3237, 0.7606], ["O", 0.274, 0.956, 0.9693], ["O", 0.2485, 0.1426, 0.8252], ["O", 0.1349, 0.145, 0.0815], ["Ti", 0.1752, 0.2974, 0.7982], ["O", 0.3401, 0.076, 0.172], ["O", 0.0564, 0.9246, 0.1483], ["O", 0.1051, 0.6243, 0.5811], ["O", 0.1154, 0.6788, 0.8396], ["O", 0.6069, 0.3093, 0.527], ["Ti", 0.7822, 0.1976, 0.9906], ["Ti", 0.9681, 0.8066, 0.238], ["Ti", 0.5982, 0.3747, 0.6745], ["Ti", 0.2122, 0.8515, 0.3639], ["O", 0.6738, 0.1758, 0.1008], ["O", 0.8412, 0.8531, 0.8924], ["Hf", 0.5172, 0.094, 0.117], ["Ti", 0.9497, 0.9387, 0.0094], ["O", 0.2345, 0.0042, 0.3682], ["Ti", 0.5315, 0.6031, 0.316], ["O", 0.7426, 0.2298, 0.3752], ["Ti", 0.0061, 0.1373, 0.6071], ["O", 0.1676, 0.4616, 0.7591], ["O", 0.6934, 0.6977, 0.843], ["O", 0.0232, 0.508, 0.0224], ["Hf", 0.2548, 0.6, 0.4794], ["O", 0.0514, 0.8317, 0.3913], ["O", 0.4253, 0.5715, 0.4208], ["Ti", 0.4126, 0.1929, 0.8374], ["O", 0.1668, 0.3454, 0.9509], ["O", 0.7892, 0.5791, 0.0302], ["O", 0.1371, 0.4934, 0.383], ["O", 0.2797, 0.7923, 0.4961], ["O", 0.9288, 0.5291, 0.7885], ["O", 0.4472, 0.2018, 0.9837], ["Ti", 0.3291, 0.4808, 0.7043], ["O", 0.5622, 0.953, 0.2143], ["O", 0.4476, 0.661, 0.1976], ["O", 0.8975, 0.7945, 0.088], ["Ti", 0.3721, 0.7998, 0.6455], ["Ti", 0.0729, 0.2867, 0.0803], ["Hf", 0.8848, 0.4565, 0.9382], ["O", 0.4014, 0.75, 0.9854], ["O", 0.9319, 0.7669, 0.6712], ["O", 0.6324, 0.082, 0.5982], ["O", 0.812, 0.4005, 0.1674], ["O", 0.6592, 0.9794, 0.4095], ["O", 0.6793, 0.9222, 0.7319], ["Ti", 0.4169, 0.8954, 0.8986]]}, "structure_after_r2scan": {"lattice_angstrom": [[11.756, -0.313, 0.144], [-0.313, 11.364, -0.173], [0.144, -0.173, 11.02]], "sites_fractional": [["O", 0.2592, 0.8657, 0.1968], ["O", 0.2552, 0.4301, 0.5324], ["O", 0.3248, 0.5436, 0.862], ["O", 0.5274, 0.9603, 0.9714], ["O", 0.0042, 0.2904, 0.2682], ["O", 0.4654, 0.0429, 0.7793], ["Ti", 0.177, 0.9885, 0.7799], ["Ti", 0.1262, 0.5568, 0.2141], ["Ti", 0.6255, 0.0804, 0.7588], ["Ti", 0.3627, 0.1283, 0.355], ["Ti", 0.7926, 0.3358, 0.5474], ["Hf", 0.1526, 0.537, 0.9152], ["Ti", 0.6329, 0.8652, 0.2613], ["O", 0.2165, 0.6199, 0.0725], ["O", 0.0052, 0.6527, 0.236], ["O", 0.231, 0.6749, 0.2951], ["Ti", 0.2135, 0.006, 0.1066], ["O", 0.5007, 0.8603, 0.5525], ["O", 0.7311, 0.3506, 0.9815], ["Ti", 0.9097, 0.8446, 0.4993], ["O", 0.5952, 0.4789, 0.2308], ["O", 0.7446, 0.1293, 0.8507], ["Ti", 0.6605, 0.4669, 0.0801], ["Hf", 0.1541, 0.3356, 0.3843], ["O", 0.3319, 0.632, 0.6369], ["O", 0.8738, 0.0545, 0.0435], ["O", 0.5157, 0.1682, 0.2776], ["O", 0.4985, 0.5031, 0.7165], ["O", 0.0821, 0.2124, 0.4923], ["O", 0.935, 0.2801, 0.0188], ["Ti", 0.6437, 0.9169, 0.5481], ["Ti", 0.7699, 0.8012, 0.7435], ["O", 0.6745, 0.8027, 0.105], ["Ti", 0.0194, 0.6423, 0.7206], ["O", 0.7504, 0.8036, 0.5598], ["O", 0.8485, 0.8305, 0.3387], ["O", 0.5998, 0.7381, 0.349], ["O", 0.5626, 0.2448, 0.7688], ["Ti", 0.3231, 0.7278, 0.1335], ["O", 0.4471, 0.1281, 0.4894], ["O", 0.4724, 0.7754, 0.7723], ["O", 0.0636, 0.9596, 0.8921], ["O", 0.9091, 0.9906, 0.542], ["Ti", 0.7637, 0.7406, 0.9957], ["O", 0.294, 0.8856, 0.7393], ["O", 0.1057, 0.0102, 0.6469], ["O", 0.1819, 0.393, 0.1962], ["Hf", 0.479, 0.6203, 0.866], ["O", 0.8693, 0.2219, 0.6028], ["O", 0.7439, 0.4214, 0.6909], ["Hf", 0.6067, 0.1586, 0.4267], ["O", 0.0467, 0.2125, 0.7478], ["O", 0.8782, 0.4331, 0.4498], ["Ti", 0.8653, 0.3522, 0.3033], ["O", 0.5578, 0.5273, 0.9841], ["O", 0.2969, 0.2624, 0.3538], ["O", 0.3421, 0.3173, 0.7433], ["O", 0.2828, 0.9569, 0.9674], ["O", 0.2505, 0.1349, 0.8176], ["O", 0.1354, 0.1477, 0.0962], ["Ti", 0.1756, 0.283, 0.7979], ["O", 0.3369, 0.0808, 0.1769], ["O", 0.0565, 0.9247, 0.1456], ["O", 0.0996, 0.6235, 0.5884], ["O", 0.1224, 0.6877, 0.8315], ["O", 0.6192, 0.3185, 0.5349], ["Ti", 0.7866, 0.1822, 0.0002], ["Ti", 0.9691, 0.8023, 0.2366], ["Ti", 0.5965, 0.3819, 0.6878], ["Ti", 0.2102, 0.8583, 0.3668], ["O", 0.6701, 0.1455, 0.0992], ["O", 0.8412, 0.8541, 0.8845], ["Hf", 0.5058, 0.0843, 0.1079], ["Ti", 0.9541, 0.9337, 0.0058], ["O", 0.248, 0.0081, 0.3901], ["Ti", 0.5168, 0.599, 0.3077], ["O", 0.7625, 0.2485, 0.3792], ["Ti", 0.0026, 0.1341, 0.6026], ["O", 0.1675, 0.4421, 0.7462], ["O", 0.6866, 0.6984, 0.8359], ["O", 0.0392, 0.493, 0.0676], ["Hf", 0.2415, 0.6038, 0.4704], ["O", 0.0538, 0.8371, 0.3967], ["O", 0.407, 0.568, 0.4124], ["Ti", 0.4115, 0.1887, 0.8279], ["O", 0.1604, 0.3444, 0.9504], ["O", 0.7776, 0.581, 0.0256], ["O", 0.115, 0.506, 0.3774], ["O", 0.2787, 0.7902, 0.4945], ["O", 0.9708, 0.5174, 0.8389], ["O", 0.4427, 0.1949, 0.9817], ["Ti", 0.3179, 0.4682, 0.6847], ["O", 0.5125, 0.9303, 0.2128], ["O", 0.4402, 0.6536, 0.1852], ["O", 0.8972, 0.7885, 0.0821], ["Ti", 0.3762, 0.7924, 0.6345], ["Ti", 0.0835, 0.2907, 0.1013], ["Hf", 0.8912, 0.4481, 0.9883], ["O", 0.3982, 0.7513, 0.9824], ["O", 0.9197, 0.7571, 0.667], ["O", 0.65, 0.0856, 0.5942], ["O", 0.8189, 0.43, 0.1785], ["O", 0.6616, 0.985, 0.3902], ["O", 0.6687, 0.9218, 0.7299], ["Ti", 0.4148, 0.8924, 0.8884]]}, "run_times": ["r²SCAN and HSE06 on the channel in our DFT code, 2 runs (3 to 12 atoms): 24 to 45 s each on 16 vCPUs (AMD EPYC, Intel Xeon).", "melt and quench of the film with PET-MAD, 16 runs (132 atoms): 1,188 to 2,340 s each on 4 vCPUs (AMD EPYC, Intel Xeon).", "relaxation of the sheet on the film with PET-MAD and D3, 16 runs (168 atoms): 568 to 807 s each on 4 vCPUs (AMD EPYC).", "r²SCAN+rVV10 relaxation of the stack in our DFT code, 16 runs (168 atoms): 85 to 200 s each on 16 vCPUs (AMD EPYC, Intel Xeon).", "melt, quench and vibrations of the glass with PET-MAD, on its energy's gradient, 6 runs (105 atoms): 3,963 to 4,126 s each on 4 vCPUs (AMD EPYC).", "r²SCAN relaxation of the glass in our DFT code, 6 runs (105 atoms): 159 to 551 s each on 16 vCPUs (AMD EPYC, Intel Xeon).", "levels of the glass in our DFT code, once with HSE06 and twice with dielectric-dependent PBE0, 6 runs (105 atoms): 315 to 553 s each on 16 vCPUs (AMD EPYC, Intel Xeon)."]}